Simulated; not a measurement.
{"formula": "Rb2In3", "space_group": "I4/mmm", "property": "band gap under pressure", "method": {"name": "r²SCAN, from cells of slightly less and more volume with the shape and atoms relaxed, at 0 K", "program": "dft", "known_error": "In our tests of r²SCAN on nine mostly stiff crystals without moments, the gap's dE/d ln V was on average 1.0 eV from the measured one and its dE/dP 7 meV per GPa, though a soft crystal's error per GPa can be many times that."}, "caution": "The crystal's structure or ground state is in some doubt; see the notes after the results.", "values": {"gap_slope_with_pressure_meV_per_GPa": 186, "gap_slope_with_log_volume_eV": -3.48, "least_direct_gap_slope_with_log_volume_eV": -3.48, "hydrostatic_bulk_modulus_GPa": 18.7}, "structure": {"cell": {"a": 6.914, "c": 15.941}, "sites": [["Rb", "4d", 0, 0.5, 0.25], ["Rb", "4e", 0, 0, 0.3905], ["In", "4e", 0, 0, 0.1468], ["In", "8i", 0.2956, 0, 0]], "relaxed_in": "r²SCAN", "starting_structure": "a calculated one from the Materials Project"}, "ground_state": {"method": "r²SCAN", "program": "dft", "energy_above_hull_meV_per_atom": 0, "band_gap_eV": 0.28, "magnetic_order": "none"}, "notes_on_the_results": {"notes": ["With 1% less and more volume (steps of 0.01 in ln V), and the shape and atoms relaxed, the pressure changes by +0.19 and −0.18 GPa, which is a bulk modulus of 18.7 GPa. Each 1% of volume changes a by 0.26% and c by 0.49%.", "The r²SCAN gap changes by +35 meV when squeezed and by −34 meV when stretched, so dE/d ln V is −3.48 eV and dE/dP is 186.4 meV per GPa.", "The gap stays direct, so the least direct gap has nearly the same slope.", "The remaining notes are on the crystal's structure and ground state.", "In r²SCAN, a gap as narrow as this crystal's is often half the real one, or less."]}, "run_times": {"this_property": ["r²SCAN relaxation in a fixed cell, 5 runs (10 atoms, 147 k-points): from 8 s (2 steps) to 15 s (4 steps) on 16 vCPUs (AMD EPYC), summing to 54 s.", "r²SCAN single point with band energies, 3 runs (10 atoms, 75 k-points): from 19 s (bands at 39 k-points) to 20 s (bands at 40 k-points) on 4 vCPUs (AMD EPYC), summing to 58 s.", "Together these used 18 vCPU-minutes."]}}